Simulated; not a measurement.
{"subject": "Diffusion of one Ag adatom at a close-packed step of Nb(110)", "series": ["Adatoms at a close-packed step of Nb(110), in which the adatom changes", "Ag adatoms at a close-packed step of metals' bcc (110) faces, in which the substrate's metal changes"], "substrate": "The cell has Nb₈₀ and one adatom, in 11.33 × 12.24 Å at 90°, and is 25.0 Å high. It was cut from the bcc crystal (a = 3.271 Å in PBEsol), with close-packed rows along x, and its lowest 40 atoms are held. The slab is the vicinal (5 4 1) face, whose straight steps have no kinks and lie only four or five rows apart. The clean slab was relaxed in each semilocal method, also from one random shake, which found nothing lower by over 0.02 eV. No other reconstruction was tried, whatever the real face does.", "method": {"PBEsol": "Plane-wave PAW in the DFT code, with a cutoff of 420 eV (the middle of a smooth one), 3 × 3 k-points centred on Γ, Gaussian smearing of 0.15 eV extrapolated to zero, and a dipole correction. Sites and saddles were run without spin, unless a test of each found a lower magnetic state. Each site and saddle is converged to 0.03 eV/Å on DFT's own forces, and each saddle's DFT curvature along its path is negative or nearly zero, unless a doubt says otherwise. Forces had an SCF tolerance of 1e-6 eV an atom, which is looser than the default. Each energy had the default, and the program's search for lower electronic states. In a magnetic slab that search keeps the order of the slab's moments.", "r²SCAN+rVV10": "Converged in the same way at its own lattice constant (+0.7%), with a cutoff of 450 eV. Its points began at PBEsol's, and it had no search of its own for other sites or paths.", "RPBE": "Converged in the same way at its own lattice constant (+1.8%), with a cutoff of 420 eV. Its points began at PBEsol's, and it had no search of its own for other sites or paths.", "search": "The learned potential PET-MAD-S v1.6.0 and then PET-OMAD-S v1.0.0, corrected to this case's 49 PBEsol points, proposed the structures. From 26 unlike places it found 4 sites and traced 6 paths between sites, and 2 exchanges with one surface atom, of which DFT followed the lowest if it came within about 0.6 eV of the hops. Every energy here is DFT's, but which sites a saddle joins, and the stability of each point in other directions, rest on that corrected potential.", "left_out": "The energies have no zero-point or thermal part, and no spin–orbit coupling. The cell is neutral, and the surface has no defects but those named."}, "known_errors": ["Against 5 measured barriers along steps, r²SCAN+rVV10's median error is 35% (0.27 eV), and against 10 measured Ehrlich–Schwoebel barriers it is 0.15 eV (120% of their mean size), with 0.68 eV the worst. PBEsol's are 39% and 136%, and RPBE's 30% and 98%. Always guessing the median measured value would err by 18% and 0.05 eV (44%), so both miss our marks. It was noticed afterwards that one measured descent probably counts from a trap at the step's brink. Counted so, r²SCAN+rVV10's median error falls to 0.10 eV (85%), which still misses. Real steps have kinks, at which descent can be easier. On flat faces, mostly of metals, r²SCAN+rVV10's barriers have a median error of 26% against 87 measurements, which misses our mark of 20%.", "Against 26 measured adsorption energies of metal atoms, nearly all on metals, r²SCAN+rVV10's median error is 26% (0.53 eV; always guessing the measured median gives 15%), and it binds too strongly in 21. That misses our mark of 10%.", "A harder search from other starts, begun on another potential, was made for 7 random cases of this sort (1 slower one had not ended, and may do worse). It changed none of 27 barriers by over 0.03 eV, and 1 more had a value in only one of the searches. Rearranged structures are only met by chance, and it met one over 0.1 eV below the usual search's lowest in none of those cases.", "In 4 random cases at steps, one more layer with a finer k-mesh and more vacuum changed barriers by a mean of 0.02 eV (4% of their mean size) and at most 0.05 eV, and adsorption energies by a mean of 0.01 eV (1% or less of their mean size) and at most 0.01 eV. It changed one case's Ehrlich–Schwoebel barriers by more, from +0.09 to -0.06 eV by a hop, and from -0.07 to -0.16 by exchange. Wider terraces weren't tried. "], "meanings": "An adsorption energy is from the clean slab and the free atom, and is negative where the atom binds. The terrace's hop runs along the step, between the first and second rows behind the edge's own. A barrier for descending counts from the lowest site at the brink, or from the terrace's if the brink has none. An Ehrlich–Schwoebel barrier is the descent's saddle less that of the terrace's hop. In an exchange the adatom takes the place of an atom of the edge, and pushes it out to the step's foot. Exchange on the terrace and along the foot isn't covered, though on some (100) faces it is the terrace's easier move.", "doubts": ["Some of these results are doubtful; see the notes after them."], "energies_eV": {"barrier for hopping on the terrace": {"PBEsol": 0.27, "r²SCAN+rVV10": 0.266, "RPBE": 0.216}, "barrier for hopping along the step's foot": {"PBEsol": 0.279, "r²SCAN+rVV10": 0.269, "RPBE": 0.212}, "barrier for descending by a hop": {"PBEsol": 0.531, "r²SCAN+rVV10": 0.534, "RPBE": 0.369}, "Ehrlich–Schwoebel barrier, by a hop": {"PBEsol": 0.393, "r²SCAN+rVV10": 0.445, "RPBE": 0.265}, "barrier for descending by exchange": {"PBEsol": 1.028, "r²SCAN+rVV10": 0.971, "RPBE": 1.051}, "Ehrlich–Schwoebel barrier, by exchange": {"PBEsol": 0.89, "r²SCAN+rVV10": 0.882, "RPBE": 0.946}, "energy at the step's foot, from the terrace": {"PBEsol": -0.4, "r²SCAN+rVV10": -0.364, "RPBE": -0.238}, "adsorption energy at the step's foot": {"PBEsol": -3.526, "r²SCAN+rVV10": -3.553, "RPBE": -2.61}}, "agreement_between_methods": ["The barrier for hopping along the step's foot spans 0.067 eV among these 3 methods, or 26% of their mean size.", "The adsorption energy at the step's foot spans 0.943 eV among these 3 methods, or 29% of their mean size.", "Of descent by a hop and descent by exchange, descent by a hop is lower in PBEsol, r²SCAN+rVV10 and RPBE.", "They agree on the sign of each energy that more than one of them gives."], "rates_per_second": {"about": "At 25, 100, 250 and 400 °C, for crossing one copy of that saddle from the site that its barrier counts from, by transition-state theory with no tunnelling or recrossing. Every method takes PBEsol's prefactors, which treat the adatom alone, on a held slab, as a quantum harmonic oscillator. The prefactors haven't been checked against measurements, and an error of 0.1 eV in a barrier changes a rate 49-fold at 25 °C and 5.6-fold at 400 °C.", "hopping on the terrace": {"prefactor": "1.0e12, 1.0e12, 1.0e12, 1.0e12 (from vibrations of 1.0, 2.3 and 3.8 THz at the site, and 2.1 and 3.8 THz across the saddle)", "PBEsol": "2.8e7, 2.4e8, 2.6e9, 9.9e9", "r²SCAN+rVV10": "3.3e7, 2.7e8, 2.9e9, 1.1e10", "RPBE": "2.3e8, 1.3e9, 8.7e9, 2.5e10", "fastest_over_slowest": "8.2, 5.4, 3.3, 2.5"}, "hopping along the step's foot": {"prefactor": "1.6e12, 1.6e12, 1.6e12, 1.6e12 (from vibrations of 1.6, 2.4 and 3.7 THz at the site, and 2.5 and 3.7 THz across the saddle)", "PBEsol": "3.1e7, 2.8e8, 3.3e9, 1.3e10", "r²SCAN+rVV10": "4.6e7, 3.8e8, 4.1e9, 1.6e10", "RPBE": "4.2e8, 2.2e9, 1.5e10, 4.2e10", "fastest_over_slowest": "14, 8, 4.4, 3.2"}, "descending by a hop": {"prefactor": "1.2e12, 1.2e12, 1.2e12, 1.2e12 (from vibrations of 1.0, 2.2 and 3.8 THz at the site, and 1.9 and 3.6 THz across the saddle)", "PBEsol": "1.2e3, 7.9e4, 8.9e6, 1.2e8", "r²SCAN+rVV10": "1.1e3, 7.2e4, 8.4e6, 1.2e8", "RPBE": "6.8e5, 1.2e7, 3.3e8, 2.0e9", "fastest_over_slowest": "6.2e2, 1.7e2, 39, 17"}, "descending by exchange": {"prefactor": "1.0e12, 1.0e12, 1.0e12, 1.0e12 (assumed to be that for hopping on the terrace, so these rates may be tenfold off or more)", "PBEsol": "4.4e-6, 1.4e-2, 1.3e2, 2.1e4", "r²SCAN+rVV10": "4.0e-5, 8.0e-2, 4.6e2, 5.6e4", "RPBE": "1.8e-6, 6.7e-3, 7.8e1, 1.4e4", "fastest_over_slowest": "23, 12, 5.9, 4"}}, "sites_and_saddles_in_PBEsol": {"terrace site": {"nearest_neighbours_A": "1 Nb at 2.74, 1 Nb at 2.75, 1 Nb at 3.08, 1 Nb at 3.13", "distance_beyond_the_edge's_row_A": -3.87, "height_over_the_edge's_row_A": 2.26, "most_displaced_atom_of_the_slab": "Nb, by 0.07 Å", "adatom's_Bader_charge_e": -0.42, "adatom's_Hirshfeld_moment_muB": 0.0, "change_in_the_work_function_eV": -0.16, "atoms_around_the_adatom_A": "Ag 0.00 0.00 0.00; Nb 1.03 0.93 -2.36; Nb -0.96 -1.78 -1.86; Nb -1.82 0.88 -2.32; Nb 1.88 -1.71 -1.84; Nb 0.01 -0.83 -4.30"}, "saddle on the terrace": {"energy_over_the_terrace_site_eV": 0.27, "nearest_neighbours_A": "1 Nb at 2.71, 1 Nb at 2.72", "distance_beyond_the_edge's_row_A": -3.84, "height_over_the_edge's_row_A": 2.34, "most_displaced_atom_of_the_slab": "Nb, by 0.09 Å", "adatom's_Bader_charge_e": -0.4, "adatom's_Hirshfeld_moment_muB": 0.0, "change_in_the_work_function_eV": -0.15, "adatom's_rough_share_of_the_motion_along_the_path": 0.98, "atoms_around_the_adatom_A": "Ag 0.00 0.00 0.00; Nb -0.48 0.96 -2.49; Nb 0.50 -1.78 -1.99; Nb -2.31 -1.70 -1.91; Nb 2.34 0.90 -2.38; Nb -3.28 0.91 -2.44; Nb 3.30 -1.74 -1.95"}, "site at the brink": {"energy_over_the_terrace_site_eV": 0.132, "nearest_neighbours_A": "1 Nb at 2.75, 1 Nb at 2.76, 1 Nb at 3.09, 1 Nb at 3.11", "distance_beyond_the_edge's_row_A": -1.18, "height_over_the_edge's_row_A": 2.25, "most_displaced_atom_of_the_slab": "Nb, by 0.09 Å", "adatom's_Bader_charge_e": -0.43, "adatom's_Hirshfeld_moment_muB": 0.0, "change_in_the_work_function_eV": -0.09, "atoms_around_the_adatom_A": "Ag 0.00 0.00 0.00; Nb 1.01 0.96 -2.37; Nb -0.93 -1.65 -2.01; Nb -1.83 0.92 -2.32; Nb 1.91 -1.54 -1.92; Nb 0.04 -0.84 -4.33"}, "saddle of the descent by a hop": {"energy_over_the_terrace_site_eV": 0.663, "nearest_neighbours_A": "1 Nb at 2.75, 1 Nb at 2.76", "distance_beyond_the_edge's_row_A": 1.22, "height_over_the_edge's_row_A": 2.06, "most_displaced_atom_of_the_slab": "Nb, by 0.05 Å", "adatom's_Bader_charge_e": -0.37, "adatom's_Hirshfeld_moment_muB": 0.0, "change_in_the_work_function_eV": -0.04, "adatom's_rough_share_of_the_motion_along_the_path": 0.98, "atoms_around_the_adatom_A": "Ag 0.00 0.00 0.00; Nb 1.43 0.78 -2.21; Nb -1.40 0.80 -2.24; Nb 0.49 -1.09 -3.97; Nb 0.47 3.30 -2.63; Nb -2.35 -1.09 -4.00"}, "saddle of the descent by exchange": {"energy_over_the_terrace_site_eV": 1.16, "nearest_neighbours_A": "1 Nb at 2.74, 1 Nb at 2.78, 1 Nb at 2.89, 1 Nb at 3.01, 1 Nb at 3.23", "distance_beyond_the_edge's_row_A": -0.52, "height_over_the_edge's_row_A": 1.22, "most_displaced_atom_of_the_slab": "Nb, by 1.88 Å, with its neighbours 1 Nb at 2.47, 1 Nb at 2.49, 1 Ag at 2.74 Å", "adatom's_Bader_charge_e": -0.64, "adatom's_Hirshfeld_moment_muB": 0.0, "change_in_the_work_function_eV": 0.02, "adatom's_rough_share_of_the_motion_along_the_path": 0.31, "atoms_around_the_adatom_A": "Ag 0.00 0.00 0.00; Nb 0.27 -2.55 -0.97; Nb -1.27 1.90 -1.58; Nb 1.68 1.82 -1.48; Nb 2.70 -0.77 -1.08; Nb -2.91 -0.71 -1.20; Nb 0.68 -0.05 -3.24; Nb -2.15 0.04 -3.50; Nb -1.25 -2.66 -2.92"}, "site at the step's foot": {"energy_over_the_terrace_site_eV": -0.4, "nearest_neighbours_A": "1 Nb at 2.70, 1 Nb at 2.87, 1 Nb at 2.93, 1 Nb at 3.08, 1 Nb at 3.24", "distance_beyond_the_edge's_row_A": 2.73, "height_over_the_edge's_row_A": 0.09, "most_displaced_atom_of_the_slab": "Nb, by 0.08 Å", "adatom's_Bader_charge_e": -0.54, "adatom's_Hirshfeld_moment_muB": 0.0, "change_in_the_work_function_eV": 0.0, "atoms_around_the_adatom_A": "Ag 0.00 0.00 0.00; Nb 0.97 0.79 -2.39; Nb -0.92 -1.96 -1.90; Nb -0.97 2.70 -0.57; Nb -1.90 0.76 -2.30; Nb 1.83 2.61 -0.59; Nb 1.92 -1.87 -1.86"}, "saddle along the step's foot": {"energy_over_the_terrace_site_eV": -0.121, "nearest_neighbours_A": "1 Nb at 2.71, 1 Nb at 2.84, 1 Nb at 2.88", "distance_beyond_the_edge's_row_A": 2.79, "height_over_the_edge's_row_A": 0.21, "most_displaced_atom_of_the_slab": "Nb, by 0.07 Å", "adatom's_Bader_charge_e": -0.47, "adatom's_Hirshfeld_moment_muB": 0.0, "change_in_the_work_function_eV": -0.02, "adatom's_rough_share_of_the_motion_along_the_path": 0.91, "atoms_around_the_adatom_A": "Ag 0.00 0.00 0.00; Nb -0.62 0.83 -2.51; Nb 0.45 -1.90 -2.05; Nb 0.35 2.76 -0.72; Nb 2.23 0.81 -2.39; Nb -2.36 -1.82 -1.98; Nb -2.43 2.66 -0.73"}}, "clean_surface": {"work_function_eV": {"PBEsol": 4.31, "r²SCAN+rVV10": 4.35, "RPBE": 4.05}, "largest_Hirshfeld_moment_of_an_atom_muB": {"PBEsol": 0.0, "r²SCAN+rVV10": 0.54, "RPBE": 0.13}}, "free_atom": {"moment_muB": {"PBEsol": 1.0, "r²SCAN+rVV10": 1.0, "RPBE": 1.0}}, "notes_on_the_results": {"doubts": ["For the terrace site, saddle on the terrace, site at the brink, site at the step's foot and saddle along the step's foot, the program warned in r²SCAN+rVV10 that it couldn't confirm the electronic state as the lowest.", "The clean slab is magnetic in r²SCAN+rVV10 (up to 0.54 μB on an atom) and RPBE (up to 0.13 μB on an atom), but not in PBEsol. That magnetism may be an error of the functional, which its values then carry."]}, "run_times": ["r²SCAN+rVV10 relaxation of a bulk metal in the DFT code (1 atoms): 10 s on 8 vCPUs (AMD EPYC).", "r²SCAN+rVV10 relaxation of a clean slab (80 atoms): 3,319 s on 16 vCPUs (AMD EPYC).", "PBEsol relaxation of a bulk metal in the DFT code (1 atoms): 8 s on 8 vCPUs (AMD EPYC).", "PBEsol relaxation of a clean slab, 2 runs (80 atoms): 284 to 636 s each on 16 vCPUs (AMD EPYC).", "search for sites and paths on the learned potential PET-MAD-S v1.6.0 (81 atoms): 220 s on 8 vCPUs (Intel Xeon).", "PBEsol single points that steer the search in the DFT code, 5 runs (81 atoms): 17 to 18 s each on one H100.", "search for sites and paths on the learned potential PET-OMAD-S v1.0.0, corrected to the DFT points so far, 4 runs (81 atoms): 216 to 414 s each on 8 vCPUs (AMD EPYC, Intel Xeon).", "PBEsol points that settle a minimum, and its search for lower states, in the DFT code, 4 runs (81 atoms): 38 to 53 s each on one H100.", "PBEsol points that settle a saddle, and its search for lower states, in the DFT code, 4 runs (81 atoms): 42 to 58 s each on one H100.", "PBEsol single point of a clean slab, with the search for lower states, in the DFT code (80 atoms): 527 s on 16 vCPUs (AMD EPYC).", "PBEsol states of a free atom in the DFT code (1 atoms): 9 s on 8 vCPUs (AMD EPYC).", "PBEsol single points for the adatom's vibrations in the DFT code, 6 runs (81 atoms): 22 to 28 s each on one H100.", "r²SCAN+rVV10 single point of a clean slab, with the search for lower states, in the DFT code (80 atoms): 2,177 s on 16 vCPUs (AMD EPYC).", "r²SCAN+rVV10 states of a free atom in the DFT code (1 atoms): 28 s on 8 vCPUs (AMD EPYC).", "r²SCAN+rVV10 points that settle a minimum, and its search for lower states, in the DFT code, 3 runs (81 atoms): 96 to 134 s each on one H100.", "r²SCAN+rVV10 points that settle a saddle, and its search for lower states, in the DFT code, 4 runs (81 atoms): 82 to 131 s each on one H100.", "RPBE relaxation of a bulk metal in the DFT code (1 atoms): 8 s on 8 vCPUs (AMD EPYC).", "RPBE relaxation of a clean slab, 2 runs (80 atoms): 337 to 969 s each on 16 vCPUs (AMD EPYC).", "RPBE single point of a clean slab, with the search for lower states, in the DFT code (80 atoms): 1,396 s on 16 vCPUs (AMD EPYC).", "RPBE states of a free atom in the DFT code (1 atoms): 10 s on 8 vCPUs (AMD EPYC).", "RPBE points that settle a minimum, and its search for lower states, in the DFT code, 3 runs (81 atoms): 56 to 73 s each on one H100.", "RPBE points that settle a saddle, and its search for lower states, in the DFT code, 4 runs (81 atoms): 64 to 70 s each on one H100."]}